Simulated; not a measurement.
{"formula": "SmTe3", "space_group": "Cmcm", "property": "vacancy", "of": {"defect": "Te vacancy", "site": ["Te", "4c", 0, 0.9278, 0.25], "charge": 0}, "method": {"name": "r²SCAN+rVV10 supercell, relaxed in a fixed cell", "program": "our DFT code", "known_error": "In 25 pure metals the vacancy's energy was 0.3 eV from the measured one on average and up to 1.1 eV off; no alloy or metallic compound was checked, and of magnetic compounds only two oxides, whose O vacancies were 0.3 and 0.9 eV too high."}, "notes": ["It is in a supercell of 48 atoms that repeats every 9.8 Å.", "Its cell was run without spin, so no moment was looked for.", "The 4f electrons of Sm are held in the core, so their moments are left out, and their number can't change beside a vacancy.", "In the compound the chemical potential of Te is at most its element's, and wherever it is lower, the vacancy costs less by as much.", "An element's sites are numbered in the order in which the structure lists them.", "The values leave out spin–orbit coupling.", "The remaining notes are on the crystal's structure and ground state.", "Sm is calculated as trivalent, with its 4f electrons held in the core, so their moment and levels are left out. Its PAW file is pslibrary's, regenerated with an added f projector that was set by agreement with VASP.", "The ground state's values with spin–orbit coupling are our DFT code's without it, plus the changes that VASP finds in r²SCAN, since our DFT code can't add it with our PAW files that hold 4f electrons in the core."], "structure": {"cell": {"a": 4.308, "b": 26.011, "c": 4.38}, "sites": [["Sm", "4c", 0, 0.1694, 0.25], ["Te", "4c", 0, 0.2945, 0.25], ["Te", "4c", 0, 0.5719, 0.25], ["Te", "4c", 0, 0.9278, 0.25]], "relaxed_in": "r²SCAN+rVV10", "starting_structure": "a measured one from the Crystallography Open Database"}, "values": {"formation_energy_with_its_atom_put_in_its_element_eV": 0.64, "the_same_with_no_atom_moved_eV": 0.87, "element_as": "trigonal Te (space group P3_121)", "change_of_net_moment_without_4f_moments_muB": null}, "ground_state": {"method": "r²SCAN+rVV10", "program": "our DFT code", "energy_above_hull_meV_per_atom": 0, "magnetic_order_without_4f_moments": "none"}, "notes_on_the_results": {"notes": ["Of the sites that DFT relaxed, the cheapest is Te3.", "Relaxing moves the nearest atoms: 4 Te by up to 0.13 Å inwards; 2 Sm by 0.10 Å outwards.", "A learned potential (PET-OMat) gave DFT its first guesses, and found no other low minimum by pushing the atoms around this vacancy. Also relaxed: Te2, 0.07 eV higher (its largest move is Te's 0.11 Å). A further site was relaxed only with that potential, which puts Te1 higher, though it can misrank them."]}, "run_times": {"this_property": ["The learned potential PET-OMat, relaxations of a supercell with a vacancy (47 atoms, 3 defect positions): 27 s on 16 vCPUs (AMD EPYC).", "Our DFT code, r²SCAN+rVV10 relaxation in a fixed cell, 3 runs (12 k-points): from 56 s to 69 s (both of those: 47 atoms, 5 steps) on 16 vCPUs (AMD EPYC), summing to 3.1 min.", "Our DFT code, r²SCAN+rVV10 single point, 5 runs: from 34 s (8 atoms, 576 k-points) to 4.8 min (47 atoms, 96 k-points) on 16 vCPUs (AMD EPYC), summing to 11 min.", "Our DFT code, r²SCAN+rVV10 single point (8 atoms, 72 k-points): 20 s on 4 vCPUs (AMD EPYC).", "Together these used 4.0 vCPU-hours.", "Its runs, timed or not, include those on the perfect crystal, but not any shared ones behind its element's energy."]}}